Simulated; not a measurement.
{"series": "H that leaves one passivated site, to end in a nearby bond (at H123, a dangling bond on Si, backed by two O and one Si) in a stack of SiO₂ on Si(110), by the charge", "what_changes": "the charge", "about": "These values are gathered from the members' own records, and the series may have further members that aren't given here. A pair of members is compared in the methods that have both. The methods disagree on it if two put it in opposite orders, each by more than any stated margin, and it's otherwise too close to tell if one is within that margin. Signs are counted likewise. A percentage is null where the mean size is within the margin. Agreement between methods doesn't show that they're right.", "quantities": [{"quantity": "the barrier from the start, in eV", "methods_and_checks": [{"for": ["−1"], "about": "Plane-wave PAW DFT, with waves that fade out about a cutoff of 510 eV and end at 561, the one k-point (¼, ¼, ¼) and 0.01 eV of Gaussian smearing. A learned potential proposed each route, and r²SCAN and HSE06 each relaxed its ends and its elastic band, unless a member's note says otherwise. The other hybrids are single points on HSE06's path, and the other functionals on r²SCAN's. Each member has its own lowest route, so the partner atoms can differ, as well as what the series changes. A route has a start and an end. Each is this route's own local minimum, with the reactants or the products side by side, and their lowest form can lie well under it. Against 10 measured activation energies of H₂'s reaction with dangling bonds and of the H's loss, with zero-point terms, HSE06 was 0.35 eV off on average (16% of their size). That missed our marks, but beat predicting no change between like cases. The others' mean misses were: HISS 0.36 eV (17%), r²SCAN 0.39 eV (18%). At the Si and Ge of a channel, its barriers counted from H₂ in the gas were on average 0.33 eV too low (21%), and its energies to free an H atom 0.48 eV too high (18%). Some of the measured barriers count from H₂ dissolved in the oxide, which could move that first error by 0.1 eV (6%) either way. Those are all in Si, SiGe, SiC or SiO₂, and no other material's, passivant's or step's energy was checked. For SiO₂ on Si(110), the HSE06 barrier for holes from Si into amorphous SiO₂, as a mean over its interfaces, is 0.91 eV (20%) under the median of 4 laboratories' measurements. For SiO₂ on Si(110), the HSE06 barrier for electrons from the valence edge of Si into amorphous SiO₂, as a mean over its interfaces, is 0.33 eV (8%) under the median of 2 laboratories' measurements."}, {"for": ["no added charge"], "about": "Plane-wave PAW DFT, with waves that fade out about a cutoff of 510 eV and end at 561, the one k-point (¼, ¼, ¼) and 0.01 eV of Gaussian smearing. A learned potential proposed each route, and r²SCAN and HSE06 each relaxed its ends and its elastic band, unless a member's note says otherwise. The other hybrids are single points on HSE06's path, and the other functionals on r²SCAN's. Each member has its own lowest route, so the partner atoms can differ, as well as what the series changes. A route has a start and an end. Each is this route's own local minimum, with the reactants or the products side by side, and their lowest form can lie well under it. Against 10 measured activation energies of H₂'s reaction with dangling bonds and of the H's loss, with zero-point terms, HSE06 was 0.35 eV off on average (16% of their size). That missed our marks, but beat predicting no change between like cases. The others' mean misses were: HISS 0.36 eV (17%), r²SCAN 0.39 eV (18%). At the Si and Ge of a channel, its barriers counted from H₂ in the gas were on average 0.33 eV too low (21%), and its energies to free an H atom 0.48 eV too high (18%). Some of the measured barriers count from H₂ dissolved in the oxide, which could move that first error by 0.1 eV (6%) either way. Those are all in Si, SiGe, SiC or SiO₂, and no other material's, passivant's or step's energy was checked."}], "members": [{"member": "−1", "note": "It breaks Si113–Si122 and Si122–H232. It forms Si113–H232. In HSE06 and r²SCAN H232 ends on Si113 alone, and not midway in a bond. In r²SCAN the path passes a well of at least 0.38 eV, so it is more than one step, and only one of its tops was climbed. In r²SCAN throughout the step a carrier stays in the stack's own bands, or on atoms further from the site, so the reacting atoms have another charge than the cell's, and the energies have no correction.", "r²SCAN": 2.92}, {"member": "no added charge", "note": "It breaks Si113–Si122 and Si122–H232. It forms Si113–H232. In HSE06 and r²SCAN H232 ends on Si113 alone, and not midway in a bond.", "HSE06": 3.23, "HISS": 3.46, "r²SCAN": 3.09, "RPBE": 2.99}]}, {"quantity": "the reverse barrier, in eV", "methods_and_checks": [{"for": ["−1", "+1"], "about": "Plane-wave PAW DFT, with waves that fade out about a cutoff of 510 eV and end at 561, the one k-point (¼, ¼, ¼) and 0.01 eV of Gaussian smearing. A learned potential proposed each route, and r²SCAN and HSE06 each relaxed its ends and its elastic band, unless a member's note says otherwise. The other hybrids are single points on HSE06's path, and the other functionals on r²SCAN's. Each member has its own lowest route, so the partner atoms can differ, as well as what the series changes. A route has a start and an end. Each is this route's own local minimum, with the reactants or the products side by side, and their lowest form can lie well under it. Against 10 measured activation energies of H₂'s reaction with dangling bonds and of the H's loss, with zero-point terms, HSE06 was 0.35 eV off on average (16% of their size). That missed our marks, but beat predicting no change between like cases. The others' mean misses were: HISS 0.36 eV (17%), r²SCAN 0.39 eV (18%). At the Si and Ge of a channel, its barriers counted from H₂ in the gas were on average 0.33 eV too low (21%), and its energies to free an H atom 0.48 eV too high (18%). Some of the measured barriers count from H₂ dissolved in the oxide, which could move that first error by 0.1 eV (6%) either way. Those are all in Si, SiGe, SiC or SiO₂, and no other material's, passivant's or step's energy was checked. For SiO₂ on Si(110), the HSE06 barrier for holes from Si into amorphous SiO₂, as a mean over its interfaces, is 0.91 eV (20%) under the median of 4 laboratories' measurements. For SiO₂ on Si(110), the HSE06 barrier for electrons from the valence edge of Si into amorphous SiO₂, as a mean over its interfaces, is 0.33 eV (8%) under the median of 2 laboratories' measurements."}, {"for": ["no added charge"], "about": "Plane-wave PAW DFT, with waves that fade out about a cutoff of 510 eV and end at 561, the one k-point (¼, ¼, ¼) and 0.01 eV of Gaussian smearing. A learned potential proposed each route, and r²SCAN and HSE06 each relaxed its ends and its elastic band, unless a member's note says otherwise. The other hybrids are single points on HSE06's path, and the other functionals on r²SCAN's. Each member has its own lowest route, so the partner atoms can differ, as well as what the series changes. A route has a start and an end. Each is this route's own local minimum, with the reactants or the products side by side, and their lowest form can lie well under it. Against 10 measured activation energies of H₂'s reaction with dangling bonds and of the H's loss, with zero-point terms, HSE06 was 0.35 eV off on average (16% of their size). That missed our marks, but beat predicting no change between like cases. The others' mean misses were: HISS 0.36 eV (17%), r²SCAN 0.39 eV (18%). At the Si and Ge of a channel, its barriers counted from H₂ in the gas were on average 0.33 eV too low (21%), and its energies to free an H atom 0.48 eV too high (18%). Some of the measured barriers count from H₂ dissolved in the oxide, which could move that first error by 0.1 eV (6%) either way. Those are all in Si, SiGe, SiC or SiO₂, and no other material's, passivant's or step's energy was checked."}], "members": [{"member": "−1", "note": "It breaks Si113–Si122 and Si122–H232. It forms Si113–H232. In HSE06 and r²SCAN H232 ends on Si113 alone, and not midway in a bond. In r²SCAN the path passes a well of at least 0.38 eV, so it is more than one step, and only one of its tops was climbed. In r²SCAN throughout the step a carrier stays in the stack's own bands, or on atoms further from the site, so the reacting atoms have another charge than the cell's, and the energies have no correction.", "r²SCAN": 0.34}, {"member": "no added charge", "note": "It breaks Si113–Si122 and Si122–H232. It forms Si113–H232. In HSE06 and r²SCAN H232 ends on Si113 alone, and not midway in a bond.", "HSE06": 0.81, "HISS": 0.83, "r²SCAN": 0.56, "RPBE": 0.7}, {"member": "+1", "note": "It breaks Si113–Si117 and Si122–H232. It forms Si113–H232 and Si117–H232.", "HSE06": 0.54, "HISS": 0.65, "r²SCAN": 0.51}], "agreement": {"margin": 0.05, "all methods": {"on_each_member's_sign": {"agree": 2, "disagree": 0}, "on_each_pair's_order": {"agree": 0, "disagree": 0, "too_close_to_tell": 1}}, "HSE06 against r²SCAN": {"on_each_member's_sign": {"agree": 2, "disagree": 0}, "on_each_pair's_order": {"agree": 0, "disagree": 0, "too_close_to_tell": 1}, "mean_difference": 0.14, "mean_absolute_difference_as_percent_of_the_mean_size": 26.2, "mean_absolute_difference_in_changes_between_members_as_percent_of_their_mean_size": 440.0}, "HISS against r²SCAN": {"on_each_member's_sign": {"agree": 2, "disagree": 0}, "on_each_pair's_order": {"agree": 0, "disagree": 0, "too_close_to_tell": 1}, "mean_difference": 0.205, "mean_absolute_difference_as_percent_of_the_mean_size": 38.3, "mean_absolute_difference_in_changes_between_members_as_percent_of_their_mean_size": 260.0}}}, {"quantity": "the reaction energy, in eV", "methods_and_checks": [{"for": ["−1"], "about": "Plane-wave PAW DFT, with waves that fade out about a cutoff of 510 eV and end at 561, the one k-point (¼, ¼, ¼) and 0.01 eV of Gaussian smearing. A learned potential proposed each route, and r²SCAN and HSE06 each relaxed its ends and its elastic band, unless a member's note says otherwise. The other hybrids are single points on HSE06's path, and the other functionals on r²SCAN's. Each member has its own lowest route, so the partner atoms can differ, as well as what the series changes. A route has a start and an end. Each is this route's own local minimum, with the reactants or the products side by side, and their lowest form can lie well under it. Against 10 measured activation energies of H₂'s reaction with dangling bonds and of the H's loss, with zero-point terms, HSE06 was 0.35 eV off on average (16% of their size). That missed our marks, but beat predicting no change between like cases. The others' mean misses were: HISS 0.36 eV (17%), r²SCAN 0.39 eV (18%). At the Si and Ge of a channel, its barriers counted from H₂ in the gas were on average 0.33 eV too low (21%), and its energies to free an H atom 0.48 eV too high (18%). Some of the measured barriers count from H₂ dissolved in the oxide, which could move that first error by 0.1 eV (6%) either way. Those are all in Si, SiGe, SiC or SiO₂, and no other material's, passivant's or step's energy was checked. For SiO₂ on Si(110), the HSE06 barrier for holes from Si into amorphous SiO₂, as a mean over its interfaces, is 0.91 eV (20%) under the median of 4 laboratories' measurements. For SiO₂ on Si(110), the HSE06 barrier for electrons from the valence edge of Si into amorphous SiO₂, as a mean over its interfaces, is 0.33 eV (8%) under the median of 2 laboratories' measurements."}, {"for": ["no added charge"], "about": "Plane-wave PAW DFT, with waves that fade out about a cutoff of 510 eV and end at 561, the one k-point (¼, ¼, ¼) and 0.01 eV of Gaussian smearing. A learned potential proposed each route, and r²SCAN and HSE06 each relaxed its ends and its elastic band, unless a member's note says otherwise. The other hybrids are single points on HSE06's path, and the other functionals on r²SCAN's. Each member has its own lowest route, so the partner atoms can differ, as well as what the series changes. A route has a start and an end. Each is this route's own local minimum, with the reactants or the products side by side, and their lowest form can lie well under it. Against 10 measured activation energies of H₂'s reaction with dangling bonds and of the H's loss, with zero-point terms, HSE06 was 0.35 eV off on average (16% of their size). That missed our marks, but beat predicting no change between like cases. The others' mean misses were: HISS 0.36 eV (17%), r²SCAN 0.39 eV (18%). At the Si and Ge of a channel, its barriers counted from H₂ in the gas were on average 0.33 eV too low (21%), and its energies to free an H atom 0.48 eV too high (18%). Some of the measured barriers count from H₂ dissolved in the oxide, which could move that first error by 0.1 eV (6%) either way. Those are all in Si, SiGe, SiC or SiO₂, and no other material's, passivant's or step's energy was checked."}], "members": [{"member": "−1", "note": "It breaks Si113–Si122 and Si122–H232. It forms Si113–H232. In HSE06 and r²SCAN H232 ends on Si113 alone, and not midway in a bond. In r²SCAN the path passes a well of at least 0.38 eV, so it is more than one step, and only one of its tops was climbed. In r²SCAN throughout the step a carrier stays in the stack's own bands, or on atoms further from the site, so the reacting atoms have another charge than the cell's, and the energies have no correction.", "r²SCAN": 2.58}, {"member": "no added charge", "note": "It breaks Si113–Si122 and Si122–H232. It forms Si113–H232. In HSE06 and r²SCAN H232 ends on Si113 alone, and not midway in a bond.", "HSE06": 2.42, "HISS": 2.63, "r²SCAN": 2.53, "RPBE": 2.29}]}, {"quantity": "the top's height over the separated reactants, with the site neutral, any molecule in the gas and any carrier at the band edge of Si, in eV", "methods_and_checks": [{"for": ["−1", "+1"], "about": "Plane-wave PAW DFT, with waves that fade out about a cutoff of 510 eV and end at 561, the one k-point (¼, ¼, ¼) and 0.01 eV of Gaussian smearing. A learned potential proposed each route, and r²SCAN and HSE06 each relaxed its ends and its elastic band, unless a member's note says otherwise. The other hybrids are single points on HSE06's path, and the other functionals on r²SCAN's. Each member has its own lowest route, so the partner atoms can differ, as well as what the series changes. A route has a start and an end. Each is this route's own local minimum, with the reactants or the products side by side, and their lowest form can lie well under it. Against 10 measured activation energies of H₂'s reaction with dangling bonds and of the H's loss, with zero-point terms, HSE06 was 0.35 eV off on average (16% of their size). That missed our marks, but beat predicting no change between like cases. The others' mean misses were: HISS 0.36 eV (17%), r²SCAN 0.39 eV (18%). At the Si and Ge of a channel, its barriers counted from H₂ in the gas were on average 0.33 eV too low (21%), and its energies to free an H atom 0.48 eV too high (18%). Some of the measured barriers count from H₂ dissolved in the oxide, which could move that first error by 0.1 eV (6%) either way. Those are all in Si, SiGe, SiC or SiO₂, and no other material's, passivant's or step's energy was checked. For SiO₂ on Si(110), the HSE06 barrier for holes from Si into amorphous SiO₂, as a mean over its interfaces, is 0.91 eV (20%) under the median of 4 laboratories' measurements. For SiO₂ on Si(110), the HSE06 barrier for electrons from the valence edge of Si into amorphous SiO₂, as a mean over its interfaces, is 0.33 eV (8%) under the median of 2 laboratories' measurements."}, {"for": ["no added charge"], "about": "Plane-wave PAW DFT, with waves that fade out about a cutoff of 510 eV and end at 561, the one k-point (¼, ¼, ¼) and 0.01 eV of Gaussian smearing. A learned potential proposed each route, and r²SCAN and HSE06 each relaxed its ends and its elastic band, unless a member's note says otherwise. The other hybrids are single points on HSE06's path, and the other functionals on r²SCAN's. Each member has its own lowest route, so the partner atoms can differ, as well as what the series changes. A route has a start and an end. Each is this route's own local minimum, with the reactants or the products side by side, and their lowest form can lie well under it. Against 10 measured activation energies of H₂'s reaction with dangling bonds and of the H's loss, with zero-point terms, HSE06 was 0.35 eV off on average (16% of their size). That missed our marks, but beat predicting no change between like cases. The others' mean misses were: HISS 0.36 eV (17%), r²SCAN 0.39 eV (18%). At the Si and Ge of a channel, its barriers counted from H₂ in the gas were on average 0.33 eV too low (21%), and its energies to free an H atom 0.48 eV too high (18%). Some of the measured barriers count from H₂ dissolved in the oxide, which could move that first error by 0.1 eV (6%) either way. Those are all in Si, SiGe, SiC or SiO₂, and no other material's, passivant's or step's energy was checked."}], "members": [{"member": "−1", "note": "It breaks Si113–Si122 and Si122–H232. It forms Si113–H232. In HSE06 and r²SCAN H232 ends on Si113 alone, and not midway in a bond. In r²SCAN the path passes a well of at least 0.38 eV, so it is more than one step, and only one of its tops was climbed. In r²SCAN throughout the step a carrier stays in the stack's own bands, or on atoms further from the site, so the reacting atoms have another charge than the cell's, and the energies have no correction.", "HSE06": 3.47, "HISS": 3.82}, {"member": "no added charge", "note": "It breaks Si113–Si122 and Si122–H232. It forms Si113–H232. In HSE06 and r²SCAN H232 ends on Si113 alone, and not midway in a bond.", "HSE06": 3.23, "HISS": 3.46, "r²SCAN": 3.09, "RPBE": 2.99}, {"member": "+1", "note": "It breaks Si113–Si117 and Si122–H232. It forms Si113–H232 and Si117–H232.", "HSE06": 2.76, "HISS": 2.81, "r²SCAN": 2.9}], "agreement": {"margin": 0.05, "all methods": {"on_each_member's_sign": {"agree": 3, "disagree": 0}, "on_each_pair's_order": {"agree": 3, "disagree": 0}}, "HISS against HSE06": {"on_each_member's_sign": {"agree": 3, "disagree": 0}, "on_each_pair's_order": {"agree": 3, "disagree": 0}, "mean_difference": 0.21, "mean_absolute_difference_as_percent_of_the_mean_size": 6.7, "mean_absolute_difference_in_changes_between_members_as_percent_of_their_mean_size": 42.3}, "r²SCAN against HSE06": {"on_each_member's_sign": {"agree": 2, "disagree": 0}, "on_each_pair's_order": {"agree": 1, "disagree": 0}, "mean_difference": 0.0, "mean_absolute_difference_as_percent_of_the_mean_size": 4.7, "mean_absolute_difference_in_changes_between_members_as_percent_of_their_mean_size": 59.6}}}]}